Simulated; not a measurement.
{"formula": "NaAcOCl2", "space_group": "P4/nmm", "property": "Bader charges", "method": {"name": "r²SCAN, with Bader's analysis of the density", "program": "our DFT code", "known_error": "In our tests on over 100 crystals, our DFT code's and VASP's mean charges of an element differed by 0.01 e in the median, and by about 0.3 e at most, in perchlorates, where our DFT code's match a calculation with all the electrons."}, "notes": ["Sites are numbered by element in the order of the structure's list, and are given only where an element's atoms differ by 0.05 e or more.", "A Bader charge is not an oxidation state: in a salt it's usually smaller, and in an alloy it also counts how the atoms share the space.", "Our own script averages the atoms' charges, and gives any maximum of the density on a bond between two like atoms of a non-metal or metalloid to those atoms.", "The values leave out spin–orbit coupling.", "The remaining notes are on the crystal's structure and ground state.", "The gap in r²SCAN is typically 20 to 30% too narrow, by our tests."], "values": {"mean_charges_e": {"Na": 0.89, "Ac": 2.26, "O": -1.43, "Cl": -0.85}, "charges_of_unlike_sites_e": {"Cl1": -0.83, "Cl2": -0.88}, "mean_basin_volumes_Å3": {"Na": 9.6, "Ac": 22.7, "O": 13.4, "Cl": 34.1}}, "structure": {"origin_choice": 2, "cell": {"a": 4.17, "c": 13.102}, "sites": [["Na", "2c", 0.25, 0.25, 0.4047], ["Ac", "2c", 0.25, 0.25, 0.9002], ["O", "2a", 0.75, 0.25, 0], ["Cl", "2c", 0.25, 0.25, 0.2012], ["Cl", "2c", 0.25, 0.25, 0.6127]], "relaxed_in": "r²SCAN", "starting_structure": "a calculated one from the Alexandria database"}, "ground_state": {"method": "r²SCAN", "program": "our DFT code", "energy_above_hull_meV_per_atom": 36, "magnetic_order": "none"}, "run_times": {"this_property": ["Our DFT code, r²SCAN single point with Bader charges (10 atoms, 243 k-points): 32 s on 4 vCPUs (Intel Xeon)."]}}